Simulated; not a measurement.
{"reaction": "[Zn(CF3)2]2 → 2 Zn(CF3)2", "what": "Splitting the dimer of bis(trifluoromethyl)zinc, in the gas", "ligands": {"CF3": "trifluoromethyl"}, "about": "Each species is calculated as one uncharged molecule in vacuum, in its lowest form found, whatever its form in a real solid, liquid or vapour. Molecules are chosen to fill series, and some have never been made.", "series": ["Splitting the dimer of ZnZ2, in the gas"], "method": {"program": "The DFT code, in Gaussian basis sets, with all electrons and scalar relativity (X2C).", "structures": "Shapes, conformers and spins were searched with the learned potential OrbMol-v2. The lowest few of each spin were then relaxed in PBE0-D3(BJ), which also gave the harmonic vibrations. That used x2c-TZVPPall on C and H, and the energies' basis on other atoms.", "energies": "Single points on those structures, each with a search for lower electronic states, in x2c-TZVPPall (quadruple zeta from K on) with added diffuse functions, and with no counterpoise correction. Open shells are unrestricted, and so is a singlet where that lowers it. Each species has the spin that is lowest in ωB97M-V, which is the main method. ωB97M(2) is a double hybrid.", "CCSD(T)": "On restricted Hartree–Fock orbitals, in x2c-TZVPPall, plus MP2's change on going to x2c-QZVPPall with added diffuse functions. Hf to Hg instead have cc-pwCVTZ-PP and cc-pwCVQZ-PP, with core potentials. The valence is correlated, with any shells just under it, and the rest is frozen. It isn't extrapolated to a complete basis.", "thermal_terms": "An ideal gas at 1 bar, of rigid rotors with PBE0-D3(BJ)'s unscaled harmonic vibrations. The entropy of modes under about 100 cm⁻¹ is damped by Grimme's formula. Only one conformer counts, so entropies and free energies of floppy molecules are rough. All the methods share these terms, and the spin–orbit shift.", "charges_and_bond_orders": "Intrinsic charges and spin populations come from the DFT code's own form of intrinsic atomic orbitals, and bond orders are Wiberg–Mayer indices in similar orbitals.", "spin_orbit_coupling": "Only degenerate radicals' first-order lowering is counted, from their PBE0 orbitals, or for a free atom from the DFT code's built-in PBE atom."}, "check_against_measurements": "This reaction counts as unchecked, as the check had too few cases like it. On 20 measured enthalpies of splitting dimers (halides of Li, Na, K, Al, Ga, In, Sn and Fe, and Al2Me6), ωB97M-V is off by a mean of 5 kJ/mol (3.1%), and passes the marks that were set beforehand.", "check_of_the_search": "Of 139 random reactions that were searched again, with 2.5 times the effort and other random starts, 0 of 263 species and 2 of 32 saddles came out over 4 kJ/mol lower. The largest fall in a barrier was 41 kJ/mol (13%). The reaction enthalpies moved by a mean of 0.1 kJ/mol (0.04%). That leaves out 1 whose repeat hadn't ended.", "products_less_reactants": {"enthalpy_at_298_K_kJ_per_mol": {"ωB97M-V": 48.3, "PBE0-D3(BJ)": 34.2, "r²SCAN-D4": 49.4, "ωB97M(2)": 49.0, "CCSD(T)": 54.2}, "its_parts_kJ_per_mol": {"ωB97M-V electronic energy": 52.5, "spin–orbit shift": 0.0, "PBE0-D3(BJ) zero-point energy": -1.1, "heating to 298 K": -3.1}, "ωB97M-V_Gibbs_energy_at_1_bar_kJ_per_mol": {"298 K": 1, "500 K": -35, "700 K": -71}, "D3(BJ)_dispersion's_part_of_PBE0's_value_kJ_per_mol": 14.0}, "species": [{"species": "[Zn(CF3)2]2", "name": "bis(trifluoromethyl)zinc dimer", "formula": "C4F12Zn2", "spin": "singlet", "starts_relaxed": {"by the learned potential": 40, "by DFT, until clearly higher": 3}, "in_PBE0-D3(BJ)": {"bonds_to_the_centre": [{"ligand": "CF3", "count": 2, "distances_Å": {"Zn–C": 1.972}, "bond_order": 0.51, "relaxed_force_constant_N_per_m": 213, "ligand's_intrinsic_charge_e": -0.57}, {"ligand": "CF3", "count": 2, "distances_Å": {"Zn–C": 1.989}, "bond_order": 0.44, "relaxed_force_constant_N_per_m": 198, "ligand's_intrinsic_charge_e": -0.63}], "angles_degrees": {"C–Zn–C": [172]}, "distance_between_the_centres_Å": 4.079, "bond_order_between_the_centres": 0.0, "centre's_charge_e": {"intrinsic": 1.19, "Bader": 0.99}, "dipole_moment_D": 0.09, "highest_filled_level_eV": -8.88, "orbital_gap_eV": 7.23, "zero_point_energy_kJ_per_mol": 142.0, "entropy_at_298_K_J_per_mol_K": 648, "strongest_harmonic_infrared_bands_[cm⁻¹,km/mol]": [[1009, 206], [1093, 499], [1102, 1081], [1180, 565], [1202, 301]], "atoms_Å": "Zn 0.000 0.000 0.000; F -2.622 0.271 -0.896; C -1.802 -0.688 -0.411; F -2.415 -1.191 0.682; F -1.789 -1.674 -1.328; F 2.299 0.441 1.561; C 1.706 0.933 0.421; F 2.659 0.753 -0.541; F 1.605 2.250 0.604; Zn 3.758 -1.477 0.579; F 1.575 -1.950 -1.136; C 2.077 -2.401 0.051; F 1.054 -2.172 0.944; F 2.168 -3.727 -0.062; F 5.752 -0.898 2.424; C 5.539 -0.803 1.093; F 6.541 -1.489 0.501; F 5.725 0.491 0.772"}}, {"species": "Zn(CF3)2", "name": "bis(trifluoromethyl)zinc", "formula": "C2F6Zn", "spin": "singlet", "starts_relaxed": {"by the learned potential": 16, "by DFT, until clearly higher": 2}, "in_PBE0-D3(BJ)": {"bonds_to_the_centre": [{"ligand": "CF3", "count": 2, "distances_Å": {"Zn–C": 1.975}, "bond_order": 0.49, "relaxed_force_constant_N_per_m": 209, "ligand's_intrinsic_charge_e": -0.58}], "angles_degrees": {"C–Zn–C": [180]}, "centre's_charge_e": {"intrinsic": 1.15, "Bader": 0.94}, "dipole_moment_D": 0.0, "highest_filled_level_eV": -8.76, "orbital_gap_eV": 7.3, "zero_point_energy_kJ_per_mol": 70.4, "entropy_at_298_K_J_per_mol_K": 403, "strongest_harmonic_infrared_bands_[cm⁻¹,km/mol]": [[249, 8], [366, 52], [729, 1], [1102, 920], [1173, 501]], "atoms_Å": "Zn 0.000 0.000 0.000; F -2.262 -0.556 -1.528; C -1.845 0.346 -0.616; F -1.976 1.558 -1.193; F -2.739 0.306 0.394; F 1.980 -1.565 1.179; C 1.844 -0.346 0.617; F 2.741 -0.290 -0.390; F 2.255 0.547 1.541"}}], "notes_on_the_results": {"remarks": ["The lowest dimer found is a loose pair, with no bonded bridge."]}, "run_times": ["search over shapes, conformers and spins, with the learned potential OrbMol-v2, 2 runs (9 to 18 atoms): 43 to 133 s each on 4 vCPUs (AMD EPYC, Intel Xeon).", "PBE0-D3(BJ) relaxations and vibrations, in the DFT code (18 atoms): 908 s on 16 vCPUs (Intel Xeon).", "single points in four functionals, with PBE0's charges and bond orders, in the DFT code (18 atoms): 139 s on 16 vCPUs (AMD EPYC).", "PBE0-D3(BJ) relaxations and vibrations, in the DFT code (9 atoms): 387 s on 4 vCPUs (AMD EPYC).", "single points in four functionals, with PBE0's charges and bond orders, in the DFT code (9 atoms): 103 s on 4 vCPUs (AMD EPYC).", "CCSD(T) in a triple-zeta basis, and MP2 in a quadruple-zeta one, in the DFT code (18 atoms): 74 s on one H100.", "CCSD(T) in a triple-zeta basis, and MP2 in a quadruple-zeta one, in the DFT code (9 atoms): 201 s on 16 vCPUs (AMD EPYC)."]}